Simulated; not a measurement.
{"formula": "Hf4Zr4In3", "space_group": "Immm", "property": "Bader charges", "method": {"name": "r²SCAN, with Bader's analysis of the density", "program": "our DFT code", "known_error": "In our tests on over 100 crystals, our DFT code's and VASP's mean charges of an element differed by 0.01 e in the median, and by about 0.3 e at most, in perchlorates, where our DFT code's match a calculation with all the electrons."}, "notes": ["Sites are numbered by element in the order of the structure's list, and are given only where an element's atoms differ by 0.05 e or more.", "A Bader charge is not an oxidation state: in a salt it's usually smaller, and in an alloy it also counts how the atoms share the space.", "Our own script averages the atoms' charges, and gives any maximum of the density on a bond between two like atoms of a non-metal or metalloid to those atoms.", "Electrons between the atoms, as in an electride, count as an atom's unless the density has a maximum there.", "The values leave out spin–orbit coupling."], "values": {"mean_charges_e": {"Hf": 0.21, "Zr": 0.62, "In": -1.1}, "charges_of_unlike_sites_e": {"Hf1": 0.4, "Hf2": 0.01, "Zr1": 0.59, "Zr2": 0.66, "In1": -1.05, "In2": -1.13}, "mean_basin_volumes_Å3": {"Hf": 21.7, "Zr": 19.7, "In": 26.8}}, "structure": {"cell": {"a": 3.303, "b": 4.154, "c": 35.891}, "sites": [["Hf", "4i", 0, 0, 0.0921], ["Hf", "4i", 0, 0, 0.2702], ["Zr", "4i", 0, 0, 0.1822], ["Zr", "4i", 0, 0, 0.4545], ["In", "2a", 0, 0, 0], ["In", "4i", 0, 0, 0.3639]], "relaxed_in": "r²SCAN", "starting_structure": "a calculated one from the Alexandria database"}, "ground_state": {"method": "r²SCAN", "program": "our DFT code", "energy_above_hull_meV_per_atom": 47, "magnetic_order": "none"}, "run_times": {"this_property": ["Our DFT code, r²SCAN single point with Bader charges (11 atoms, 400 k-points): 22 s on 16 vCPUs (Intel Xeon)."]}}